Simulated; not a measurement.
{"formula": "CoNi3As2", "space_group": "Ibam", "property": "magnetic ordering temperature, exchange couplings and magnons", "method": {"name": "r²SCAN linear response, with a classical Monte Carlo", "program": "The DFT code and UppASD 6.0.2"}, "notes": ["The spins are turned slightly, with all the electrons free to relax, and the energy is mapped on E = −Σ J e·e over pairs of unit vectors, so a positive J favours parallel spins.", "The response is on a k-mesh of 600 points, with 132 empty bands and a smearing of 0.1 eV.", "The model leaves out anisotropy, which can hold a collinear order against a small gain.", "The Curie–Weiss temperature is much rougher than an ordering temperature, and can have the wrong sign where couplings compete.", "A coupling's neighbours are the number of such pairs that an atom of its first site has, on average.", "The remaining notes are on the crystal's structure and ground state.", "r²SCAN puts the magnetic metals Cr, Fe and Co too low in energy beside many of their compounds, so one that has been made can seem unstable, most of all where that element is among its competing phases."], "caution": "Some of these results are doubtful; see the notes after them.", "values": {"neel_temperature_K": null, "mean_field_temperature_K": null, "curie_weiss_temperature_K": 6.5, "model_keeps_the_order": false, "magnon_bandwidth_meV": null, "chief_couplings": [{"pair": "Co–Co", "distance_Å": 2.54, "neighbours": 2, "spins": "opposed", "J_meV": -1.51}, {"pair": "Co–Co", "distance_Å": 5.05, "neighbours": 2, "spins": "parallel", "J_meV": 1.12}, {"pair": "Co–Co", "distance_Å": 5.08, "neighbours": 2, "spins": "parallel", "J_meV": -0.31}, {"pair": "Co–Co", "distance_Å": 6.26, "neighbours": 4, "spins": "opposed", "J_meV": 0.23}, {"pair": "Co–Co", "distance_Å": 6.76, "neighbours": 8, "spins": "parallel", "J_meV": 0.15}, {"pair": "Co–Co", "distance_Å": 8.07, "neighbours": 4, "spins": "opposed", "J_meV": 0.09}, {"pair": "Co–Co", "distance_Å": 8.07, "neighbours": 4, "spins": "opposed", "J_meV": 0.0}, {"pair": "Co–Co", "distance_Å": 10.1, "neighbours": 2, "spins": "parallel", "J_meV": 0.21}]}, "structure": {"cell": {"a": 5.049, "b": 11.465, "c": 5.084}, "sites": [["Co", "4a", 0, 0, 0.25], ["Ni", "4b", 0.5, 0, 0.25], ["Ni", "8j", 0.245, 0.3303, 0], ["As", "8j", 0.2414, 0.1316, 0]], "relaxed_in": "r²SCAN", "starting_structure": "a calculated one from the Alexandria database"}, "ground_state": {"method": "r²SCAN", "program": "dft", "energy_above_hull_meV_per_atom": 71, "magnetic_order": "antiferromagnetic", "kind_of_order_is_decided_in_this_method": false}, "notes_on_the_results": {"notes": ["No d or f shell in it has a moment of over 0.25 μB, so the model takes the atoms with the largest moments for its spins. Such moments needn't act as rigid spins, so its temperatures may be far off.", "In this calculation it is a metal.", "All of one atom's couplings add up to: Co +5.06 meV. In such a sum each counts as positive where it favours this order. The model fades them out between 7 and 14 Å, and each sum is of the faded ones, though the chief couplings are given whole. In the model, parallel spins lie 1.7 meV per spin above this order, with the structure held.", "Cooled in UppASD, the model ends in another collinear order, 0.12 meV per spin below this order. That gain is 4.6% of the cooled state's energy. In that state the Co–Co pairs at 6.26 Å that are opposed in this order have a mean cosine of +1.00, and the Co–Co pairs at 6.76 Å that are parallel in this order have a mean cosine of −1.00.", "In a classical Monte Carlo (UppASD) the cooled state orders at 11 K, against 21 K in mean field. Since that state isn't the collinear order that was calculated, neither of its temperatures is given as a value. Couplings from small turns may not hold so far from the calculated order, so they suggest only that turning some spins would lower it. In one direction its order has next to no stiffness, since its layers or chains are hardly coupled or since couplings cancel, and a lone layer or chain of such spins never quite orders. So the Monte Carlo's figure is only an estimate: the temperature at which the order spreads across the finite sample that was simulated, or across one of its layers. Whether and where the real crystal orders would depend on its anisotropy and on quantum fluctuations, which are left out.", "The remaining notes are on the crystal's structure and ground state.", "The magnetic order is undecided, since the lowest states are too close to rank with confidence. DFT often gives a metal weak moments that the real one lacks, so this one's may not be real."]}, "run_times": {"this_property": ["r²SCAN single point (12 atoms, 120 k-points, spin-polarised, light settings): 45 s on 4 vCPUs (Intel Xeon).", "r²SCAN single point with exchange couplings (12 atoms, 600 k-points, spin-polarised): 31 min on 16 vCPUs (AMD EPYC).", "UppASD, classical Heisenberg Monte Carlo temperature scan with the model's ground state (2 spins and 156 couplings per cell, supercells of some thousands of spins): 39 s on 16 vCPUs (AMD EPYC).", "Together these used 8.4 vCPU-hours."]}}